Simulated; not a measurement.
{"formula": "Sb2AsS4Cl", "space_group": "C2/m", "property": "Bader charges", "method": {"name": "r²SCAN+rVV10, with Bader's analysis of the density", "program": "our DFT code", "known_error": "In our tests on over 100 crystals, our DFT code's and VASP's mean charges of an element differed by 0.01 e in the median, and by about 0.3 e at most, in perchlorates, where our DFT code's match a calculation with all the electrons."}, "notes": ["Sites are numbered by element in the order of the structure's list, and are given only where an element's atoms differ by 0.05 e or more.", "A Bader charge is not an oxidation state: in a salt it's usually smaller, and in an alloy it also counts how the atoms share the space.", "Our own script averages the atoms' charges, and gives any maximum of the density on a bond between two like atoms of a non-metal or metalloid to those atoms.", "The values leave out spin–orbit coupling.", "The remaining notes are on the crystal's structure and ground state.", "Without spin–orbit coupling, a narrow gap in r²SCAN+rVV10 of a compound of Sb, Te, Hg or Tl can be too wide as well as too narrow."], "structure": {"cell": {"a": 20.111, "b": 3.768, "c": 11.553, "beta": 119.38}, "sites": [["Sb", "4i", 0.0429, 0, 0.2686], ["Sb", "4i", 0.2967, 0, 0.4049], ["As", "4i", 0.3389, 0, 0.0629], ["S", "4i", 0.0979, 0, 0.5159], ["S", "4i", 0.2028, 0, 0.8511], ["S", "4i", 0.3196, 0, 0.635], ["S", "4i", 0.4611, 0, 0.2843], ["Cl", "4i", 0.1039, 0, 0.035]], "relaxed_in": "r²SCAN+rVV10", "starting_structure": "a calculated one from the Open Quantum Materials Database"}, "values": {"mean_charges_e": {"Sb": 1.29, "As": 1.02, "S": -0.75, "Cl": -0.59}, "charges_of_unlike_sites_e": {"S1": -0.77, "S2": -0.66, "S3": -0.88, "S4": -0.71}, "mean_basin_volumes_Å3": {"Sb": 22.2, "As": 15.8, "S": 24.9, "Cl": 30.5}}, "ground_state": {"method": "r²SCAN+rVV10", "program": "our DFT code", "energy_above_hull_meV_per_atom": 50, "magnetic_order": "none"}, "run_times": {"this_property": ["Our DFT code, r²SCAN+rVV10 single point with Bader charges (16 atoms, 120 k-points): 26 s on 16 vCPUs (Intel Xeon)."]}}